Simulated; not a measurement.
{"material": "A monolayer of GaInTe₃ (Te–Ga–Te–In–Te from the bottom), of α-In₂Se₃'s type", "series": ["Monolayers of α-In₂Se₃'s type, with X–Ga–X–In–X from the bottom: the element X changes", "Monolayers of α-In₂Se₃'s type, with Te–X–Te–In–Te from the bottom: the element X changes", "Monolayers of α-In₂Se₃'s type, with Te–Ga–Te–X–Te from the bottom: the element X changes", "Monolayers of α-In₂Se₃'s type, with Te–Ga–X–In–Te from the bottom: the element X changes"], "method": "Plane-wave PAW DFT in VASP, with static nuclei and a dipole correction, for a free-standing layer. It's relaxed in r²SCAN+rVV10 at 600 eV and 9×9 k-points, and everything is relaxed again in each of r²SCAN, PBEsol and LDA. In r²SCAN+rVV10, r²SCAN, PBEsol and LDA, in which some of its forms have small gaps, the energies of its path and forms are instead from single points on those structures, with 18×18 k-points. The search's forms have no such points. The polar form's lattice is relaxed. HSE06 gives single points on the r²SCAN+rVV10 structures, at 350 eV and 6×6 k-points. Levels are generalised Kohn–Sham ones, on the mesh and the lines of symmetry, or for HSE06 on its mesh and at the main method's edges and valleys. Spin–orbit coupling is left out unless it's named, and starts with spin were tried in r²SCAN+rVV10. The layer's type of structure is assumed, and it may never have been made in that form. The polar form is tested by shaking it and relaxing it again without symmetry, in one cell. A reversal is the same in every cell, on the polar form's lattice. Its path is a climbing-image elastic band without symmetry, by way of the lowest of several forms that lie midway between the polarities. Any other of those that lies under that band's top gets a band too, and the lowest top, to within 1%, is the barrier. It's tested for a lower way beside it, by its curvatures or, if it's a midway form, by a shake. HSE06's barrier is only the highest of its energies at the summits and wells of r²SCAN+rVV10's path, and not its own saddle's. Real layers switch by nuclei and moving walls, so the barrier gives no coercive field or Curie temperature. Where a gap is closed, or so small that the smearing lets charge cross it, those k-points are too few. So unless a doubt says otherwise, the levels there, and any step and moved electrons, are from single points with 24×24 k-points and a smearing of 0.01 eV. Those points aren't used for the structures, energies or paths. The FFT grids are set by hand, so that compared runs share them, and VASP warns wherever one is under its accurate size.", "definitions": "The cell is hexagonal, with 5 atoms. In the polar form the planes are stacked as AbBcA from the bottom, so that the lower metal is fourfold and the upper one sixfold, and reversal swaps those. The polar shift is the middle anion's height over the metals' mean. A metal counts as sixfold if its second distance to that anion is under 1.38 times its first, unless both metals' are over 1.3 times and they have slid over 0.3 of the lattice constant from the stacking AbCaB. The potential's step is the electrostatic potential in the vacuum above less that below, and so is positive where the dipole points up. An electron's vacuum level is that much higher below than above. The polarisation is the dipole per area, which is ε₀ times the step. The barrier is the top of the path over the polar form, with that form's lattice held.", "known_errors": ["Against measurements, r²SCAN+rVV10's mean absolute error, as a share of their mean, is 0.4% for lattice constants (16 values; 8% in changes between like cases, with 15 of 16 the right way; mark met); 21% for polar displacements in the types of NbOI₂ and CuInP₂S₆ (8 values, mostly too low; 33% in changes between like cases, with 5 of 5 the right way; mark missed); 5% for the metals' pairing in NbOI₂'s type (3 values, mostly too high; 16% in changes between like cases, with 3 of 3 the right way; mark met); and it's right on whether one cell is polar, antipolar or centred for 17 of 17 compounds (mark met). The marks are our own, and were set beforehand. Nearly all those measurements are of bulk crystals, and some at room temperature. They don't include the lattices of SnS, SnSe, GeS or GeSe, on which the methods differ far more.", "Polarisations and barriers weren't checked against measurements. In an early sample of these monolayers, r²SCAN+rVV10's barriers differ from the RPA's by 4.6% (4 cases, mostly above, and 8% at worst). A barrier depends steeply on the lattice. Repeats with other shakes and four times the search found no lower form, and moved the relaxed barriers by up to 0.2 meV a cell in SnS, GeSe and In₂Se₃, and 2.5 meV (0.9%) in CuInP₂S₆.", "In an early sample, Quantum ESPRESSO differs from VASP by 0.1% (2 cases, mostly below, and 0.8% at worst) in the polarisation, and 3.0% (2 cases, and 47% at worst) in the barrier. Each such percentage is the sum of the differences' sizes over the sum of the values'. A later case can differ by more than the sample's worst.", "Band edges and gaps weren't checked against measurements. These methods' gaps, HSE06's included, are usually under a free layer's quasiparticle gap."], "doubts": ["Some of these results are doubtful; see the notes after them."], "verdict": {"r²SCAN+rVV10": "The polar form is a local minimum, but the reversed one is unstable. When shaken it falls by 254.0 meV a cell, to a form whose shift is 0.21 Å in size. So no barrier is given.", "r²SCAN": "The polar form is a local minimum, but the reversed one is unstable. When shaken it falls by 268.3 meV a cell, to a form whose shift is 0.21 Å in size. So no barrier is given.", "PBEsol": "The polar form is a local minimum.", "LDA": "The polar form is a local minimum, but the reversed one is unstable. When shaken it falls by 297.7 meV a cell, to a form whose shift is 0.37 Å in size. So no barrier is given.", "methods_agree_on_whether_it_has_a_stable_polar_form": "yes"}, "form_relaxed_from_a_polar_start": {"r²SCAN+rVV10": {"lattice_A": [4.225], "thickness_A": 7.06, "polar_shift_A": 0.356}, "r²SCAN": {"lattice_A": [4.25], "thickness_A": 7.06, "polar_shift_A": 0.358}, "PBEsol": {"lattice_A": [4.208], "thickness_A": 7.05, "polar_shift_A": 0.374}, "LDA": {"lattice_A": [4.168], "thickness_A": 7.01, "polar_shift_A": 0.37}, "r²SCAN+rVV10_bonds_A": ["Ga: 1 Te at 2.54, 3 Te at 2.71", "In: 3 Te at 2.87, 3 Te at 3.05"], "polarisation_pC_per_m": {"r²SCAN+rVV10": -8.94, "r²SCAN": -8.72, "PBEsol": -7.96, "LDA": -8.16, "HSE06": -9.15}, "potential's_step_V": {"r²SCAN+rVV10": -1.01, "r²SCAN": -0.984, "PBEsol": -0.899, "LDA": -0.921, "HSE06": -1.033}, "gap_eV": {"r²SCAN+rVV10": 0.487, "r²SCAN": 0.464, "PBEsol": 0.186, "PBEsol with spin–orbit coupling": 0.055, "LDA": 0.16, "HSE06": 0.789}, "valence_and_conduction_edges_against_the_vacuum_above_eV": {"r²SCAN+rVV10": [-5.609, -5.122], "r²SCAN": [-5.629, -5.165], "PBEsol": [-5.302, -5.116], "PBEsol with spin–orbit coupling": [-5.098, -5.044], "LDA": [-5.428, -5.268], "HSE06": [-5.786, -4.997]}, "their_places": {"r²SCAN+rVV10": ["0.27 of the way from Γ to M", "Γ"], "PBEsol with spin–orbit coupling": ["Γ", "Γ"], "HSE06": ["0.27 of the way from Γ to M", "Γ"]}}, "reversed_form_on_the_same_lattice": {"energy_meV_per_cell": {"r²SCAN+rVV10": 380.8, "r²SCAN": 386.2, "PBEsol": 289.5, "LDA": 297.7, "HSE06": 342.7}, "potential's_step_V": {"r²SCAN+rVV10": 0.811, "r²SCAN": 0.799, "PBEsol": 0.745, "LDA": 0.762, "HSE06": 0.838}, "r²SCAN+rVV10_bonds_A": ["Ga: 3 Te at 2.78, 3 Te at 2.97", "In: 1 Te at 2.73, 3 Te at 2.82"], "gap_eV": {"r²SCAN+rVV10": 0.507, "r²SCAN": 0.542, "PBEsol": 0.267, "PBEsol with spin–orbit coupling": 0.276, "LDA": 0.201, "HSE06": 0.847}, "valence_and_conduction_edges_against_the_vacuum_above_eV": {"r²SCAN+rVV10": [-4.818, -4.311], "r²SCAN": [-4.837, -4.295], "PBEsol": [-4.619, -4.352], "PBEsol with spin–orbit coupling": [-4.592, -4.316], "LDA": [-4.739, -4.538], "HSE06": [-4.964, -4.117]}, "their_places": {"r²SCAN+rVV10": ["0.36 of the way from Γ to M", "M"], "PBEsol with spin–orbit coupling": ["0.32 of the way from Γ to M", "0.95 of the way from Γ to M"], "HSE06": ["0.33 of the way from Γ to M", "M"]}}, "other_forms'_energies_on_that_lattice_meV_per_cell": {"with sixfold metals and the middle anion centred (AbCaB)": {"r²SCAN+rVV10": 523.51, "r²SCAN": 598.96, "PBEsol": 360.22, "LDA": 332.31, "HSE06": 614.74}, "polar, but stacked as AbBaC": {"r²SCAN+rVV10": 10.74, "r²SCAN": 9.52, "PBEsol": 15.23, "LDA": 17.25}}, "other_forms'_energies_on_their_own_lattices_meV_per_cell": {"with sixfold metals and the middle anion centred (AbCaB)": {"r²SCAN+rVV10": 429.38, "r²SCAN": 508.32, "PBEsol": 245.36, "LDA": 215.95}, "polar, but stacked as AbBaC": {"r²SCAN+rVV10": 10.54, "r²SCAN": 9.32, "PBEsol": 14.92, "LDA": 16.9}, "with the polarity reversed": {"r²SCAN+rVV10": 373.88, "r²SCAN": 380.29, "PBEsol": 281.74, "LDA": 289.5}}, "reversal_with_the_lattice_held": {"barrier_meV_per_cell": {"PBEsol": 290.69}, "barrier_back_from_the_reversed_form_meV_per_cell": {"PBEsol": 1.14}, "route": {"PBEsol": "Relaxed along its whole length. On part of it both metals are fourfold."}}, "other_forms_in_larger_cells": {"search": "The learned potential PET-MAD relaxed 96 shaken starts in cells of 1×1, 2×1, 1×2, 3×1 and 2×2, on the polar form's lattice. r²SCAN+rVV10 then roughly relaxed its lowest other forms, which can lead back to one that is listed above.", "r²SCAN+rVV10": [{"cell": "1×1", "energy_over_the_polar_form_meV_per_cell": 11.0, "space_group_within_0.1_A": "P3m1", "size_of_its_step_V": 0.98, "thickness_A": 7.06}, {"cell": "3×1", "energy_over_the_polar_form_meV_per_cell": 72.0, "space_group_within_0.1_A": "P1", "size_of_its_step_V": 0.5, "thickness_A": 7.13}]}, "second_code": {"method": "PBEsol in Quantum ESPRESSO, with PseudoDojo's norm-conserving potentials at 90 Ry, on VASP's structures. Here both codes have the relaxation's k-points", "barrier_meV_per_cell": {"VASP": 289.69, "Quantum ESPRESSO": 292.65}, "polarisation_pC_per_m": {"VASP": -7.96, "Quantum ESPRESSO": -7.92}}, "r²SCAN+rVV10_structure_relaxed_from_a_polar_start": {"cell_A": [[3.6591, -2.1126, 0.0], [3.6591, 2.1126, 0.0], [0.0, 0.0, 22.0]], "fractional_positions": {"Te": "0.0000 0.0000 0.3395; 0.3333 0.3333 0.5089; 0.0000 0.0000 0.6605", "Ga": "0.3333 0.3333 0.3934", "In": "0.6667 0.6667 0.5921"}}, "notes_on_the_results": {"doubts": ["In PBEsol with spin–orbit coupling the gap of the relaxed form is under 0.15 eV, or closed (bands that overlap can show as a negative gap, or as a small positive one). So small a gap is rough, since the k-mesh and the smearing can move it by a few hundredths of an eV or more.", "In r²SCAN+rVV10, r²SCAN, PBEsol and LDA the gap closes with no polar shift or at the top, so those energies depend more on the k-mesh."]}, "run_times": ["a search for other forms with the learned potential PET-MAD (20 atoms): 142 s on 16 vCPUs (Intel Xeon).", "PBEsol single point in Quantum ESPRESSO, 3 runs (5 atoms): 141 to 155 s each on 16 vCPUs (AMD EPYC)."]}